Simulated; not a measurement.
{"formula": "KAu4Sn2", "space_group": "I-4c2", "property": "Bader charges", "method": {"name": "r²SCAN, with Bader's analysis of the density", "program": "our DFT code", "known_error": "In our tests on over 100 crystals, our DFT code's and VASP's mean charges of an element differed by 0.01 e in the median, and by about 0.3 e at most, in perchlorates, where our DFT code's match a calculation with all the electrons."}, "notes": ["A Bader charge is not an oxidation state: in a salt it's usually smaller, and in an alloy it also counts how the atoms share the space.", "Our own script averages the atoms' charges, and gives any maximum of the density on a bond between two like atoms of a non-metal or metalloid to those atoms.", "Electrons between the atoms, as in an electride, count as an atom's unless the density has a maximum there.", "The values leave out spin–orbit coupling."], "structure": {"cell": {"a": 8.979, "c": 8.21}, "sites": [["K", "4a", 0, 0, 0.25], ["Au", "16i", 0.1411, 0.3395, 0.1659], ["Sn", "8h", 0.1436, 0.6436, 0]], "relaxed_in": "r²SCAN", "starting_structure": "a measured one from the Crystallography Open Database"}, "values": {"mean_charges_e": {"K": 0.79, "Au": -0.53, "Sn": 0.66}, "mean_basin_volumes_Å3": {"K": 21.7, "Au": 24.6, "Sn": 22.8}}, "ground_state": {"method": "r²SCAN", "program": "our DFT code", "energy_above_hull_meV_per_atom": 23, "magnetic_order": "none"}, "run_times": {"this_property": ["Our DFT code, r²SCAN single point with Bader charges (14 atoms, 256 k-points): 55 s on 4 vCPUs (AMD EPYC)."]}}